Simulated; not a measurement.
{"formula": "SiC", "space_group": "P6_3mc", "property": "vacancy", "of": {"defect": "Si vacancy", "site": ["Si", "2a", 0, 0, 0], "charge": 0}, "method": {"name": "r²SCAN supercell, relaxed in a fixed cell", "program": "dft", "known_error": "In 25 pure metals the vacancy's energy was 0.3 eV from the measured one on average and up to 1.1 eV off, and five vacancies other than O's in compounds with a gap were 0.2 to 1.1 eV too low; no alloy or metallic compound was checked, and of magnetic compounds only two oxides, whose O vacancies were 0.3 and 0.9 eV too high."}, "notes": ["It is in a supercell of 108 atoms that repeats every 9.2 Å.", "In the compound the chemical potential of Si is at most its element's, and wherever it is lower, the vacancy costs less by as much.", "Only the neutral defect was calculated, though in a crystal with a gap a charged one may cost less.", "An element's sites are numbered in the order in which the structure lists them.", "The remaining notes are on the crystal's structure and ground state.", "The gap in r²SCAN is typically 20 to 30% too narrow, by our tests."], "caution": "The crystal's structure or ground state is in some doubt; see the notes after the results.", "structure": {"cell": {"a": 3.079, "c": 15.106}, "sites": [["Si", "2a", 0, 0, 0], ["Si", "2b", "1/3", "2/3", 0.1668], ["Si", "2b", "1/3", "2/3", 0.8333], ["C", "2a", 0, 0, 0.3746], ["C", "2b", "1/3", "2/3", 0.0418], ["C", "2b", "1/3", "2/3", 0.7083]], "relaxed_in": "r²SCAN", "starting_structure": "a measured one from the Crystallography Open Database"}, "values": {"formation_energy_with_its_atom_put_in_its_element_eV": 7.55, "the_same_with_no_atom_moved_eV": 8.37, "element_as": "Si (space group Fd-3m)", "change_of_net_moment_muB": 0.0}, "ground_state": {"method": "r²SCAN", "program": "dft", "energy_above_hull_meV_per_atom": 0, "magnetic_order": "none"}, "notes_on_the_results": {"notes": ["Of the sites that DFT relaxed, the cheapest is Si1.", "Relaxing moves the nearest atoms: 4 C by 0.19 Å outwards.", "Some of its spins oppose each other, with up to 0.4 μB on one atom. The crystal's gap in r²SCAN is 2.39 eV, and the vacancy leaves 2.0 empty states in it, about 1.3 eV above the valence band, and 2.0 empty states in it, about 1.9 eV above the valence band (from 1.7 to 2.2 eV in this cell).", "A learned potential (PET-OMat) gave DFT its first guesses, and found no other low minimum by pushing the atoms around this vacancy. Also relaxed: Si2, 0.03 eV higher (its largest move is C's 0.20 Å); Si3, 0.05 eV higher (its largest move is C's 0.21 Å).", "The remaining notes are on the crystal's structure and ground state.", "One structure of this formula that might lie lower, SiC (a second form in space group R3m, with 98 atoms in its primitive cell), went uncalculated, so the energy above the hull may be too low."]}, "run_times": {"this_property": ["The learned potential PET-OMat, relaxations of a supercell with a vacancy (107 atoms, 3 defect positions): 65 s on 16 vCPUs (AMD EPYC).", "r²SCAN relaxation in a fixed cell, 10 runs (2×2×2 k-mesh): from 75 s (107 atoms, 4 steps) to 5.3 min (107 atoms, spin-polarised, 5 steps) on 16 vCPUs (Intel Xeon), summing to 33 min.", "r²SCAN single point, 6 runs (107 atoms, 2×2×2 k-mesh, spin-polarised): 28 to 61 s each on 16 vCPUs, summing to 4.3 min.", "r²SCAN single point, 16 runs: from 4 s (12 atoms, 72 k-points) to 42 min (107 atoms, 18 k-points, spin-polarised) on 4 vCPUs (Intel Xeon), summing to 2.8 h.", "Together these used 22 vCPU-hours.", "Its runs, timed or not, include those on the perfect crystal, but not any shared ones behind its element's energy."]}}